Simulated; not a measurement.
{"conductor": "Ir (fcc)", "space_group": "Fm-3m (225)", "shape": "a free-standing (110) film", "atoms_in_the_bare_cut's_repeat": "Ir17", "nominal_thickness_nm_at_r²SCAN's_lattice": 2.32, "series": ["The (110) films of Ir (fcc)"], "about": "The ballistic conductance counts the channels that are open along the current, with the atoms at rest. It's the most that this perfect periodic structure could pass, with ideal contacts, and isn't a resistivity: a real line conducts far less once it's longer than a mean free path, and roughness can scatter its surface's states most.", "method": "Plane-wave PAW DFT in VASP, in r²SCAN, PBEsol, RPBE and PBEsol+SOC, at 450 eV, with the datasets Ir, about 15 Å of vacuum and no dipole correction. The structure is r²SCAN's, and in PBEsol and RPBE it's scaled evenly to that method's own bulk volume, without being relaxed again. PBEsol+SOC adds spin–orbit coupling to PBEsol's converged potential, without further self-consistency. The self-consistent run, which gives the work function, has a Gaussian smearing of 0.06 eV, and k-points that span 60 Å or more. In its fixed potential we took the bands and their slopes at 204 k-points in r²SCAN. Our own script then continued each level linearly across its cell of that mesh, found the chemical potential at 300 K, and averaged the number of open channels over the electrons' energies. The bulk's values are calculated likewise, along the same direction. The nominal thickness is that of a layer that holds the conductor's atoms at the bulk's mean volume for an atom. The excess energy is at 0 K, over as much of the bulk crystal as its atoms make. 1 fΩ m² is 10⁻¹⁵ Ω m², and one quantum is 77.5 µS.", "structure_found_by": "It's a flat cut through the crystal. It keeps r²SCAN's bulk lattice along its plane, in the shortest repeat. PBEsol relaxed all its atoms, both as cut and from a shaken start with no symmetry. The shaken one ended no lower, to within 6 meV, so r²SCAN then relaxed the other. Longer repeats and other packings weren't searched, so it needn't be the lowest form, and a real film might reconstruct or break up. r²SCAN's relaxation has 0.1 eV of smearing, and k-points that span 40 Å or more. With those it also tried a start with parallel moments and one with mixed signs, and larger moments where a start didn't settle. No moment of 0.1 μB stayed that lowers the cell by 3 meV, so the final runs start with no spin.", "tests": "Our sums gave free electrons' exact conductance within 1% in one, two and three dimensions, but they can miscount at a node or a small gap, usually upwards, unless the mesh there is very fine. Several metals' bulk conductances are within about 1% of those that a second code, our DFT code, gave by another method, and CoSi's and CuAl2's within 3%. A finer mesh moved most tested bulks' by at most about 1%. In seven films, of Cu, Ru, Mo, NiAl, MoP, CoSi and NbAs, a cutoff of 600 eV, 5 Å more vacuum, denser k-points or a finer mesh for the bands moved r²SCAN's conductance by at most 1.1%, its excess energy by 0.4% and its work function by 0.03 eV (0.7%). ", "lab_check": "The conductance hasn't been checked against measurements. The work functions missed our check, on 24 clean faces of ten elements, in films of 1.5 nm or more, against Derry, Kern and Worth's recommended values (as arXiv:1902.07811 quotes them). On average r²SCAN's were 0.28 eV (5.9%) off, PBEsol's 0.20 eV (4.2%) and RPBE's 0.41 eV (8.7%), mostly too low, where our mark was 5%. Their changes between faces were 38 to 43% off, against a mark of 35%, though about 89% had the right sign.", "results": {"r²SCAN": {"ballistic_conductance_along": {"[1-10]": {"in_quanta_of_2e2_over_h_per_nm_of_width": 46.1, "per_area_of_the_cross_section_per_fOhm_m2": 1.54, "the_bulk's_per_fOhm_m2": 2.01, "over_the_bulk's": 0.768, "quanta_with_the_chemical_potential_shifted_by_eV": {"-0.2": 42.9, "-0.1": 44.7, "+0.1": 47.3, "+0.2": 48.3}, "conductivity_over_the_bulk's_if_all_states_had_one_lifetime": 0.584}, "[001]": {"in_quanta_of_2e2_over_h_per_nm_of_width": 38.5, "per_area_of_the_cross_section_per_fOhm_m2": 1.29, "the_bulk's_per_fOhm_m2": 2.02, "over_the_bulk's": 0.637, "quanta_with_the_chemical_potential_shifted_by_eV": {"-0.2": 34.5, "-0.1": 36.5, "+0.1": 38.6, "+0.2": 40.8}, "conductivity_over_the_bulk's_if_all_states_had_one_lifetime": 0.373}}, "density_of_states_at_the_chemical_potential_per_eV_and_atom_of_the_conductor": 1.04, "the_bulk's_density_of_states": 0.876, "work_function_eV": 4.89, "excess_energy_eV_per_atom": 0.241, "excess_energy_per_nominal_surface_J_m2": 3.12}, "PBEsol": {"lengths_scaled_by": 0.9951, "ballistic_conductance_along": {"[1-10]": {"in_quanta_of_2e2_over_h_per_nm_of_width": 46.7, "per_area_of_the_cross_section_per_fOhm_m2": 1.57, "the_bulk's_per_fOhm_m2": 2.04, "over_the_bulk's": 0.768, "quanta_with_the_chemical_potential_shifted_by_eV": {"-0.2": 43.4, "-0.1": 44.9, "+0.1": 47.5, "+0.2": 48.4}, "conductivity_over_the_bulk's_if_all_states_had_one_lifetime": 0.582}, "[001]": {"in_quanta_of_2e2_over_h_per_nm_of_width": 38.6, "per_area_of_the_cross_section_per_fOhm_m2": 1.3, "the_bulk's_per_fOhm_m2": 2.06, "over_the_bulk's": 0.631, "quanta_with_the_chemical_potential_shifted_by_eV": {"-0.2": 35.2, "-0.1": 36.1, "+0.1": 40.1, "+0.2": 41.0}, "conductivity_over_the_bulk's_if_all_states_had_one_lifetime": 0.369}}, "density_of_states_at_the_chemical_potential_per_eV_and_atom_of_the_conductor": 1.07, "the_bulk's_density_of_states": 0.895, "work_function_eV": 5.01, "excess_energy_eV_per_atom": 0.255, "excess_energy_per_nominal_surface_J_m2": 3.35}, "RPBE": {"lengths_scaled_by": 1.0091, "ballistic_conductance_along": {"[1-10]": {"in_quanta_of_2e2_over_h_per_nm_of_width": 46.4, "per_area_of_the_cross_section_per_fOhm_m2": 1.54, "the_bulk's_per_fOhm_m2": 1.99, "over_the_bulk's": 0.772, "quanta_with_the_chemical_potential_shifted_by_eV": {"-0.2": 42.8, "-0.1": 44.6, "+0.1": 47.3, "+0.2": 48.3}, "conductivity_over_the_bulk's_if_all_states_had_one_lifetime": 0.585}, "[001]": {"in_quanta_of_2e2_over_h_per_nm_of_width": 38.7, "per_area_of_the_cross_section_per_fOhm_m2": 1.28, "the_bulk's_per_fOhm_m2": 2.01, "over_the_bulk's": 0.639, "quanta_with_the_chemical_potential_shifted_by_eV": {"-0.2": 34.3, "-0.1": 36.3, "+0.1": 39.5, "+0.2": 41.0}, "conductivity_over_the_bulk's_if_all_states_had_one_lifetime": 0.377}}, "density_of_states_at_the_chemical_potential_per_eV_and_atom_of_the_conductor": 1.15, "the_bulk's_density_of_states": 0.967, "work_function_eV": 4.75, "excess_energy_eV_per_atom": 0.206, "excess_energy_per_nominal_surface_J_m2": 2.62}, "PBEsol+SOC": {"lengths_scaled_by": 0.9951, "ballistic_conductance_along": {"[1-10]": {"in_quanta_of_2e2_over_h_per_nm_of_width": 42.3, "per_area_of_the_cross_section_per_fOhm_m2": 1.42, "the_bulk's_per_fOhm_m2": 1.94, "over_the_bulk's": 0.732, "quanta_with_the_chemical_potential_shifted_by_eV": {"-0.2": 39.1, "-0.1": 39.8, "+0.1": 41.9, "+0.2": 42.1}, "conductivity_over_the_bulk's_if_all_states_had_one_lifetime": 0.553}, "[001]": {"in_quanta_of_2e2_over_h_per_nm_of_width": 31.3, "per_area_of_the_cross_section_per_fOhm_m2": 1.05, "the_bulk's_per_fOhm_m2": 1.95, "over_the_bulk's": 0.541, "quanta_with_the_chemical_potential_shifted_by_eV": {"-0.2": 30.2, "-0.1": 29.6, "+0.1": 31.2, "+0.2": 32.0}, "conductivity_over_the_bulk's_if_all_states_had_one_lifetime": 0.281}}, "density_of_states_at_the_chemical_potential_per_eV_and_atom_of_the_conductor": 1.09, "the_bulk's_density_of_states": 0.91}}, "agreement_on_the_conductance_per_area": {"[1-10]": {"range_across_methods_as_percent_of_their_mean": 10, "it_is": "below the bulk's in every method"}, "[001]": {"range_across_methods_as_percent_of_their_mean": 20, "it_is": "below the bulk's in every method"}}, "inside_the_film": {"about": "In r²SCAN. The shares of the conductance along [1-10] weigh each state by its projections on the atoms' spheres, which favour d orbitals.", "layers": 17, "spacings_of_the_top_layers_in_the_bulk_and_here_A": [[1.362, 1.172], [1.362, 1.435], [1.362, 1.357]], "percent_of_the_conductance_by_layer_from_the_top": [["Ir", 8.4], ["Ir", 6.7], ["Ir", 5.1], ["Ir", 5.3], ["Ir", 5.2], ["Ir", 5.2], ["Ir", 5.8], ["Ir", 5.6], ["Ir", 5.4], ["Ir", 5.6], ["Ir", 5.8], ["Ir", 5.2], ["Ir", 5.2], ["Ir", 5.3], ["Ir", 5.1], ["Ir", 6.7], ["Ir", 8.4]]}, "structure_in_r²SCAN": {"repeat_A": [[2.724, 0.0, 0.0], [0.0, 3.8524, 0.0]], "currents'_directions": {"[1-10]": [1.0, 0.0, 0.0], "[001]": [0.0, 1.0, 0.0]}, "atoms_A": [["Ir", 0.0, 0.0, 7.641], ["Ir", 1.362, 1.926, 8.813], ["Ir", 0.0, 0.0, 10.248], ["Ir", 1.362, 1.926, 11.605], ["Ir", 0.0, 0.0, 12.933], ["Ir", 1.362, 1.926, 14.307], ["Ir", 0.0, 0.0, 15.685], ["Ir", 1.362, 1.926, 17.026], ["Ir", 0.0, 0.0, 18.4], ["Ir", 1.362, 1.926, 19.774], ["Ir", 0.0, 0.0, 21.115], ["Ir", 1.362, 1.926, 22.493], ["Ir", 0.0, 0.0, 23.867], ["Ir", 1.362, 1.926, 25.195], ["Ir", 0.0, 0.0, 26.552], ["Ir", 1.362, 1.926, 27.987], ["Ir", 0.0, 0.0, 29.159]]}, "run_times": ["r²SCAN relaxation of a bulk crystal, in VASP, 2 runs (1 atoms): 13 to 29 s each on 16 vCPUs (AMD EPYC).", "r²SCAN bands of a bulk crystal, in VASP (1 atoms): 200 s on 16 vCPUs (AMD EPYC).", "PBEsol relaxation of a bulk crystal, in VASP, 2 runs (1 atoms): 6 to 26 s each on 16 vCPUs (AMD EPYC).", "PBEsol bands of a bulk crystal, in VASP (1 atoms): 95 s on 16 vCPUs (AMD EPYC).", "RPBE relaxation of a bulk crystal, in VASP, 2 runs (1 atoms): 7 to 15 s each on 16 vCPUs (AMD EPYC).", "RPBE bands of a bulk crystal, in VASP (1 atoms): 379 s on 16 vCPUs (AMD EPYC).", "PBEsol bands with spin–orbit coupling of a bulk crystal, in VASP (1 atoms): 740 s on 16 vCPUs (AMD EPYC).", "PBEsol relaxation of a film, in VASP, 2 runs (17 atoms): 503 to 1,214 s each on 16 vCPUs (AMD EPYC, Intel Xeon).", "r²SCAN relaxation of a film, in VASP (17 atoms): 2,506 s on 16 vCPUs (Intel Xeon).", "r²SCAN single point of a film, in VASP, 3 runs (17 atoms): 7,462 to 15,430 s each on 16 vCPUs (AMD EPYC).", "r²SCAN bands of a film, in VASP (17 atoms): 2,892 s on 16 vCPUs (AMD EPYC).", "r²SCAN single point of a bulk crystal, in VASP (1 atoms): 80 s on 16 vCPUs (AMD EPYC).", "PBEsol bands of a film, in VASP (17 atoms): 1,510 s on 16 vCPUs (Intel Xeon).", "PBEsol single point of a bulk crystal, in VASP (1 atoms): 35 s on 16 vCPUs (Intel Xeon).", "RPBE bands of a film, in VASP (17 atoms): 1,562 s on 16 vCPUs (AMD EPYC).", "RPBE single point of a bulk crystal, in VASP (1 atoms): 23 s on 16 vCPUs (Intel Xeon).", "PBEsol bands with spin–orbit coupling of a film, in VASP (17 atoms): 5,965 s on 16 vCPUs (Intel Xeon)."]}